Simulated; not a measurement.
{"formula": "Hf2ZrCo2", "space_group": "P4/mbm", "property": "orbital make-up of the electronic states", "method": {"name": "r²SCAN, with Löwdin's projections of the states", "program": "our DFT code", "known_error": "In our tests on 61 crystals, our DFT code and VASP agreed within 0.05 eV on a centre and 1 point on a share nine times in ten, but another choice of orbitals often changes a share by 10 to 60% of itself, and typically moves a centre by 0.1 eV, or by 0.3 for an early metal's d and 0.7 for a metal's p."}, "notes": ["Our DFT code projects the states on free atoms' orbitals, made orthogonal by Löwdin's method, and our own script averages over energy, so counts and shares are approximate.", "A shell's centre is the mean energy of the middle 80% of its filled states, over all its element's atoms, and its marks are the means around their 10% and 90% points. Its count includes its share of the bonds, so a formally empty shell has one too.", "Energies are from the Fermi level, and states are counted down to −12 eV, or −17 for Hf 5d and Zr 4d. A shell may have gaps between its marks, so its centre is a mean and needn't be a level. Weight in a distant band can pull a mark far out, and the centre too.", "Densities of states are of both spins, and are converged to about 5%, except beside narrow peaks and in dips. Those at the Fermi level are averaged over about 0.1 eV, so beside a steep edge they take in its tail.", "The rest of the states lies in shells that aren't named, such as most elements' outer s, or in no orbital, as between the atoms. Most metals' empty p shells aren't projected on, so their neighbours' counts and shares take in part of that weight.", "These states are calculated without spin–orbit coupling, which would split Hf 5d.", "The remaining notes are on the crystal's structure and ground state.", "r²SCAN puts the magnetic metals Cr, Fe and Co too low in energy beside many of their compounds, so one that has been made can seem unstable, most of all where that element is among its competing phases.", "r²SCAN can give a metal moments that are too large, or that the real one lacks, and can choose the wrong order."], "values": {"filled_shells": {"Hf 5d": {"electrons_per_atom": 3.1, "centre_eV": -2.15, "lower_mark_eV": -4.0, "upper_mark_eV": -0.4}, "Zr 4d": {"electrons_per_atom": 3.1, "centre_eV": -1.78, "lower_mark_eV": -3.8, "upper_mark_eV": -0.3}, "Co 3d": {"electrons_per_atom": 7.8, "centre_eV": -2.04, "lower_mark_eV": -3.3, "upper_mark_eV": -0.9}}, "states_at_the_fermi_level_per_eV_per_atom": 1.09, "mean_states_per_eV_per_atom_in_ranges_from_the_fermi_level": {"−1.5 to 0 eV": 1.27, "−0.3 to 0 eV": 0.93, "0 to 0.3 eV": 0.96, "0 to 1.5 eV": 1.03}, "shares_at_the_fermi_level_percent": {"Hf 5d": 32, "Co 3d": 27, "Zr 4d": 24, "the rest": 17}, "states_at_the_fermi_level_per_eV_per_atom_of_its_element": {"Hf 5d": 0.88, "Zr 4d": 1.32, "Co 3d": 0.73}}, "structure": {"cell": {"a": 7.303, "c": 3.239}, "sites": [["Hf", "4g", 0.1595, 0.6595, 0], ["Zr", "2b", 0, 0, 0.5], ["Co", "4h", 0.3682, 0.8682, 0.5]], "relaxed_in": "r²SCAN", "starting_structure": "a calculated one from the Alexandria database"}, "ground_state": {"method": "r²SCAN", "program": "our DFT code", "energy_above_hull_meV_per_atom": 181, "magnetic_order": "antiferromagnetic"}, "notes_on_the_results": {"notes": ["Within 1.5 eV of the Fermi level the density of states, per eV and atom and averaged over about 0.1 eV, is highest (2.18) at −1.05 eV. It stays above half of that from −2.93 to −0.88 eV, which reaches beyond those 1.5 eV. Within 1.5 eV of the Fermi level it is lowest (0.74) at +0.65 eV."]}, "run_times": {"this_property": ["Our DFT code, r²SCAN single point with density of states (10 atoms, 275 k-points, 1,620-point k-mesh for the density of states, spin-polarised): 2.8 min on 16 vCPUs (Intel Xeon)."]}}